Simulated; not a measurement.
{"formula": "RbAg2Be2F7", "space_group": "R32", "property": "spin–orbit splittings at the band edges", "method": {"name": "r²SCAN with spin–orbit coupling", "program": "dft", "known_error": "In our tests on 11 semiconductors with no atom heavier than tellurium, r²SCAN's split-off energies were typically 5% under the measured ones (in Carrier and Wei, arXiv:cond-mat/0403409), while its gaps are usually too narrow, and its spin splittings have had only one test against measurement (Sakano et al., arXiv:1205.3005)."}, "notes": ["The bands, and so the gap, were made self-consistent with spin–orbit coupling, with no atom moved.", "Coordinates of k are in the reciprocal axes of the conventional cell.", "The remaining notes are on the crystal's structure and ground state.", "r²SCAN puts Cu's and Ag's filled d levels too high, so such a compound's gap is typically 1 to 2 eV too narrow, and can close."], "structure": {"cell": {"a": 5.063, "c": 24.039}, "sites": [["Rb", "3a", 0, 0, 0], ["Ag", "6c", 0, 0, 0.1747], ["Be", "6c", 0, 0, 0.4344], ["F", "3b", 0, 0, 0.5], ["F", "18f", 0.0055, 0.2979, 0.4208]], "relaxed_in": "r²SCAN", "starting_structure": "a calculated one from the Alexandria database"}, "values": {"r²SCAN_gap_without_the_coupling_eV": 2.85, "r²SCAN_gap_with_the_coupling_eV": 2.74, "valence_top_at": "near k = (0.22, 0.22, 1.5)", "conduction_bottom_at": "Γ", "valence_spin_splitting_meV": 27, "conduction_spin_splitting_meV": 0, "conduction_spin_splitting_coefficient_α_eV_Å": "under 0.05"}, "ground_state": {"method": "r²SCAN", "program": "dft", "energy_above_hull_meV_per_atom": 61, "magnetic_order": "none"}, "notes_on_the_results": {"notes": ["Without the coupling, the valence edge at the zone-boundary point k = (0, 0.5, 1) has three levels within 77 meV. With it, the second pair of levels there lies 53 meV lower than the first, and the third 113 meV lower. The closest fit to one threefold level has a split-off energy of 70 meV. That doesn't count as a value, since without the coupling another level lies only 143 meV beyond them, and may be among those pairs.", "Without the coupling, the conduction edge isn't a threefold level that lies clear of the other bands, so it gets no split-off energy.", "Spins at the valence edge: the band's two branches lie 27 meV apart. The edge is a valley away from the k-points at which time reversal makes them meet, so it has no linear coefficient. Of such points the band comes nearest to the edge at the zone-boundary point k = (0, 0.5, 1), 15 meV lower, near which its branches part by 2αk, with α of 0.11 eV Å along [1 0 0], 0.09 roughly along [1 2 0], and next to nothing at right angles to both.", "Spins at the conduction edge: the band's two branches lie within 1 meV of each other. Near Γ they have no splitting that is linear in k, or one with a coefficient under 0.05 eV Å."]}, "run_times": {"this_property": ["r²SCAN+SOC single point with band energies (12 atoms, 64 k-points, with a search for the band edges over many further k-points): 30 s on 16 vCPUs (Intel Xeon)."]}}